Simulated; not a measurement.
{"formula": "CaAgBi", "space_group": "P6_3/mmc", "property": "Seebeck coefficient against doping and temperature", "of": {"carriers": "holes"}, "method": {"name": "Boltzmann equation at a constant relaxation time, on r²SCAN's bands with spin–orbit coupling and without rVV10", "program": "The DFT code and BoltzTraP2 26.3.1", "known_error": "In our tests on six undoped semimetals at 300 K, it had the wrong sign in four, and missed the measured coefficients by 9 to 177 μV/K. In later tests with the DFT code on ScAs and WSi₂, whose bands overlap by over 1 eV, it had the right signs, and missed their small coefficients by up to 7 μV/K. Our only test on a doped crystal whose bands overlap by over 0.1 eV in r²SCAN was Cu₃SbSe₄, which is really a semiconductor, and there it missed measured coefficients by up to 340 μV/K."}, "notes": ["BoltzTraP2 interpolated the bands from 460 k-points that symmetry leaves distinct, and misses further points near the edges by about 2 meV.", "Each mass is that of one parabolic band with as many holes and the same conductivity or Seebeck coefficient. Those are of the holes alone, and count the undoped crystal's own among them.", "The values without an axis are for grains of all orientations side by side.", "While one sign of carrier conducts, the coefficient depends on how the relaxation time changes with energy, and not on its length. The second set of values has scattering in proportion to the density of states, which in doped crystals missed measurements by more, nearly always falling short, and sometimes had the wrong sign. Among undoped semimetals it had the measured sign in CoSi, NbP, NbAs, TaAs and ScAs, but on r²SCAN's bands not in Fe₂VAl.", "Doping only moves the Fermi level in the static crystal's bands, which is crude at 10²¹ per cm³. Phonon drag and polarons are left out, and whether the crystal can be so doped or so heated isn't calculated.", "The remaining notes are on the crystal's structure and ground state.", "A real form can lie above another if it is made at high pressure or temperature. DFT can also misrank two forms, as r²SCAN puts rutile above anatase, and hcp Co above bcc."], "caution": "Some of these results are doubtful; see the notes after them.", "values": {"net_doping_per_cm3": [1e+18, 1e+19, 1e+20, 1e+21], "seebeck_coefficient_microvolt_per_K": {"300 K": [-39, -39, -34, 14], "600 K": [-60, -59, -48, 28], "900 K": [-72, -71, -57, 41]}, "seebeck_coefficient_with_scattering_by_density_of_states_microvolt_per_K": {"300 K": [1, 2, 23, -5], "600 K": [20, 21, 33, -11], "900 K": [22, 22, 27, -14]}, "seebeck_coefficient_by_axis_microvolt_per_K": {"a": {"300 K": [-42, -42, -37, 13], "600 K": [-65, -65, -54, 26], "900 K": [-79, -78, -65, 37]}, "c": {"300 K": [-18, -17, -11, 18], "600 K": [-23, -22, -8, 37], "900 K": [-21, -20, -3, 55]}}, "conductivity_over_relaxation_time_1e18_per_ohm_m_s": {"300 K": [33, 33, 28, 52], "600 K": [35, 35, 31, 51], "900 K": [39, 38, 35, 50]}, "conductivity_over_relaxation_time_by_axis_1e18_per_ohm_m_s": {"a": {"300 K": [44, 43, 36, 60], "600 K": [46, 46, 40, 59], "900 K": [51, 50, 45, 59]}, "c": {"300 K": [12, 12, 11, 35], "600 K": [13, 13, 12, 35], "900 K": [14, 14, 14, 34]}}, "undoped_seebeck_coefficient_microvolt_per_K": {"300 K": -39, "600 K": -60, "900 K": -72}, "undoped_seebeck_coefficient_with_scattering_by_density_of_states_microvolt_per_K": {"300 K": 0, "600 K": 20, "900 K": 21}, "undoped_seebeck_coefficient_by_axis_microvolt_per_K": {"a": {"300 K": -42, "600 K": -65, "900 K": -79}, "c": {"300 K": -18, "600 K": -23, "900 K": -21}}, "undoped_conductivity_over_relaxation_time_1e18_per_ohm_m_s": {"300 K": 34, "600 K": 35, "900 K": 39}, "undoped_conductivity_over_relaxation_time_by_axis_1e18_per_ohm_m_s": {"a": {"300 K": 44, "600 K": 47, "900 K": 51}, "c": {"300 K": 12, "600 K": 13, "900 K": 14}}, "undoped_carriers_of_each_sign_per_cm3": {"300 K": 1.6e+20, "600 K": 1.8e+20, "900 K": 2.1e+20}, "fermi_level_below_the_valence_band_top_eV": {"300 K": [0.2, 0.2, 0.24, 0.71], "600 K": [0.22, 0.22, 0.25, 0.7], "900 K": [0.24, 0.24, 0.27, 0.69]}, "conductivity_mass_in_electron_masses": {"300 K": [0.25, 0.26, 0.29, 0.55], "600 K": [0.27, 0.28, 0.3, 0.55], "900 K": [0.31, 0.31, 0.33, 0.56]}, "seebeck_mass_in_electron_masses": {"300 K": [0.11, 0.11, 0.14, 0.48], "600 K": [0.19, 0.19, 0.2, 0.47], "900 K": [0.24, 0.24, 0.24, 0.48]}, "highest_power_factor_over_relaxation_time_1e10_W_per_m_K2_s": {"300 K": 1.1, "600 K": 4.1, "900 K": 8.6}, "doping_at_that_power_factor_per_cm3": {"300 K": 1e+21, "600 K": 1e+21, "900 K": 1e+21}, "seebeck_coefficient_at_that_power_factor_microvolt_per_K": {"300 K": 14, "600 K": 28, "900 K": 41}, "overlap_of_these_bands_eV": 0.3}, "structure": {"cell": {"a": 4.82, "c": 7.96}, "sites": [["Ca", "2a", 0, 0, 0], ["Ag", "2c", "1/3", "2/3", 0.25], ["Bi", "2d", "1/3", "2/3", 0.75]], "relaxed_in": "r²SCAN+rVV10", "starting_structure": "a calculated one from the Materials Project"}, "ground_state": {"method": "r²SCAN+rVV10", "program": "dft", "energy_above_hull_meV_per_atom": 44, "magnetic_order": "none"}, "notes_on_the_results": {"notes": ["The undoped crystal's own electrons and holes change the coefficient by 10 μV/K or more up to 10²⁰ per cm³ at 300 K, up to 10²⁰ at 600 K and up to 10²⁰ at 900 K, and the second set's often at heavier doping and lower temperature too. Those values, of which some even have their sign reversed, hang on the overlap, and on giving electrons and holes the same relaxation time. r²SCAN can close a real gap. HSE06 gives these bands no gap.", "The bands have an overlap of 0.30 eV, against an overlap of 0.15 eV without spin–orbit coupling. A narrow gap or an overlap can change much with the method, and these results with it.", "Within 0.3 eV of their top, the valence bands have maxima at a point near k = (0.06, 0, 0) (one valley). Here k is in the reciprocal axes of the conventional cell. Valleys with a barrier of under 15 meV between them count as one.", "If the real crystal has a gap, even HSE06 may leave it too narrow or closed, since the structure was relaxed without one, which can move the bonds that set it.", "The undoped values hang on the overlap, and the coefficient above all on the assumption that electrons and holes have the same relaxation time. At 600 and 900 K the two sets disagree even in its sign, so the bands alone don't settle it.", "The highest power factor is sought among the dopings of 10¹⁷ to 10²¹ per cm³ that give the coefficient the carriers' own sign, and leave the Fermi level within 0.5 eV of the overlap. At 300, 600 and 900 K it is still rising at one of those limits. At 300, 600 and 900 K its coefficient is under 100 μV/K in size, so the carriers' own conduction of heat would leave a poor thermoelectric.", "The remaining notes are on the crystal's structure and ground state.", "The crystal lies 44 meV per atom above another structure of this formula, one from the Materials Project in space group P6_3mc.", "The ground state's bands, in r²SCAN+rVV10, touch or overlap only slightly, and that functional can close a real gap.", "Spin–orbit coupling takes the ground state's density of states at the Fermi level from 0.04 to 0.08 per eV per atom."]}, "run_times": {"this_property": ["r²SCAN single point, 2 runs (6 atoms): 7 s (75 k-points) and 12 s (700 k-points) on 4 vCPUs (Intel Xeon).", "r²SCAN single point with band energies, 3 runs (6 atoms, 320 k-points): from 9 s (bands at 15 k-points) to 18 s (bands at 138 k-points) on 4 vCPUs (Intel Xeon), summing to 39 s.", "r²SCAN single point with band energies (6 atoms, 320 k-points, bands at 358 k-points): 9 s on 16 vCPUs (AMD EPYC).", "r²SCAN+SOC single point with band energies, 4 runs (6 atoms, 486 k-points): from 15 s (bands at 30 k-points) to 28 s (bands at 241 k-points) on 16 vCPUs (AMD EPYC), summing to 92 s.", "BoltzTraP2, band interpolation and Boltzmann transport (6 atoms, 9 bands, 460 irreducible k-points): 21 s on 4 vCPUs (Intel Xeon).", "BoltzTraP2, band interpolation and search for valleys (6 atoms, 9 bands, 460 irreducible k-points): 16 s on 4 vCPUs (Intel Xeon).", "Together these used 33 vCPU-minutes."]}}